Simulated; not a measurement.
{"formula": "PdCu14Ge", "space_group": "Amm2", "property": "electric field gradients and quadrupole couplings", "method": {"name": "r²SCAN", "program": "dft", "known_error": "In our tests on 74 crystals, 83 quadrupole couplings of various elements lay typically 10% from the measured ones, and within 25% four times in five, though small ones can be far off."}, "caution": "Some of these results are doubtful; see the notes after them.", "structure": {"cell": {"a": 8.404, "b": 5.087, "c": 8.915}, "sites": [["Pd", "2a", 0, 0, 0], ["Cu", "2b", 0.5, 0, 0.173], ["Cu", "2b", 0.5, 0, 0.6712], ["Cu", "4c", 0.2514, 0, 0.3357], ["Cu", "4c", 0.2583, 0, 0.8352], ["Cu", "4d", 0, 0.2501, 0.2503], ["Cu", "4e", 0.5, 0.2478, 0.4216], ["Cu", "8f", 0.2576, 0.2494, 0.5882], ["Ge", "2a", 0, 0, 0.5011]], "relaxed_in": "r²SCAN", "starting_structure": "a calculated one from the Alexandria database"}, "values": {"sites": null}, "ground_state": {"method": "r²SCAN", "program": "dft", "energy_above_hull_meV_per_atom": 29, "magnetic_order": "none"}, "notes_on_the_results": {"notes": ["The gradients are for atoms at rest. Vzz is the tensor's principal value of largest size, in 10²¹ V/m², and η its asymmetry. C_Q is the size of eQVzz/h, for ⁶³Cu, which has spin 3/2 and Q = −220 mb (Stone, IAEA, INDC(NDS)-0833, 2021). A site's number counts its element's sites in the structure's order. None is given as a value, since a gradient at Cu didn't settle.", "At Cu1, Vzz = −0.44 along a and η = 0.90, so ⁶³Cu has C_Q = 2.36 MHz and its NQR line at 1.33 MHz. A coarser mesh of k-points changes it by 18%.", "The gradient at Cu2 didn't settle, since its Vzz of about −0.44 changes by 0.17 on a coarser mesh of k-points.", "At Cu3, Vzz = ±1.25 and η = 0.99, so ⁶³Cu has C_Q = 6.65 MHz and its NQR line at 3.83 MHz. A coarser mesh of k-points changes it by 5%.", "At Cu4, Vzz = −0.93 along its bonds to Cu and Pd and η = 0.44, so ⁶³Cu has C_Q = 4.92 MHz and its NQR line at 2.54 MHz. A coarser mesh of k-points changes it by 12%.", "At Cu5, Vzz = −3.26 at 42° to its shortest bond (to Cu) and η = 0.71, so ⁶³Cu has C_Q = 17.4 MHz and its NQR line at 9.39 MHz. A coarser mesh of k-points changes it by 7%.", "The gradient at Cu6 didn't settle, since its Vzz of about −0.30 changes by 0.13 on a coarser mesh of k-points.", "At Cu7, Vzz = −1.60 at 23° to its shortest bond (to Cu) and η = 0.87, so ⁶³Cu has C_Q = 8.52 MHz and its NQR line at 4.76 MHz. A coarser mesh of k-points changes it by 7%.", "By Löwdin's projections, Cu3's d orbitals hold 9.79 electrons, and dxy + dx²−y² − (dxz + dyz)/2 − dz² is −0.01, with z along the axis of Vzz; Cu5's d orbitals hold 9.77 electrons, and dxy + dx²−y² − (dxz + dyz)/2 − dz² is −0.02, with z along the axis of Vzz; Cu7's d orbitals hold 9.79 electrons, and dxy + dx²−y² − (dxz + dyz)/2 − dz² is −0.01, with z along the axis of Vzz. These counts move charge from anions to cations, so they compare only between sites with like neighbours, and to about 0.03 electron. A positive imbalance makes Vzz more positive, but uneven p orbitals, which aren't counted, often outweigh it.", "Vzz at other sites: Pd +4.37, Ge −3.28.", "At another element's site that isn't called unsure, a coarser mesh of k-points may change the gradient by up to a quarter, or by 0.04 × 10²¹ V/m² where it is small."]}, "run_times": {"this_property": ["r²SCAN single point with electric field gradients, 2 runs (16 atoms): 60 s (500 k-points) and 73 s (1,080 k-points) on 16 vCPUs (Intel Xeon).", "r²SCAN single point (16 atoms, 1,200 k-points): 2.3 min on 16 vCPUs (Intel Xeon).", "Together these used 72 vCPU-minutes."]}}